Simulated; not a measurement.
{"formula": "InTi3Te6", "space_group": "P2_1/m", "property": "orbital make-up of the electronic states", "method": {"name": "r²SCAN+rVV10, with Löwdin's projections of the states", "program": "our DFT code", "known_error": "In our tests on 61 crystals, our DFT code and VASP agreed within 0.05 eV on a centre and 1 point on a share nine times in ten, but another choice of orbitals often changes a share by 10 to 60% of itself, and typically moves a centre by 0.1 eV, or by 0.3 for an early metal's d and 0.7 for a metal's p."}, "notes": ["Our DFT code projects the states on free atoms' orbitals, made orthogonal by Löwdin's method, and our own script averages over energy, so counts and shares are approximate.", "A shell's centre is the mean energy of the middle 80% of its filled states, over all its element's atoms, and its marks are the means around their 10% and 90% points. Its count includes its share of the bonds, so a formally empty shell has one too.", "Energies are from the Fermi level, and states are counted down to −17 eV. A shell may have gaps between its marks, so its centre is a mean and needn't be a level. Weight in a distant band can pull a mark far out, and the centre too.", "Densities of states are of both spins, and are converged to about 5%, except beside narrow peaks and in dips. Those at the Fermi level are averaged over about 0.1 eV, so beside a steep edge they take in its tail.", "The rest of the states lies in shells that aren't named, such as most elements' outer s, or in no orbital, as between the atoms. Most metals' empty p shells aren't projected on, so their neighbours' counts and shares take in part of that weight.", "These states are calculated without spin–orbit coupling, which would split In 5p and Te 5p."], "caution": "The crystal's structure or ground state is in some doubt; see the notes after the results.", "values": {"filled_shells": {"In 5s": {"electrons_per_atom": 1.8, "centre_eV": -4.0, "lower_mark_eV": -6.6, "upper_mark_eV": -0.9}, "In 5p": {"electrons_per_atom": 1.2, "centre_eV": null, "lower_mark_eV": null, "upper_mark_eV": -1.4}, "Ti 3d": {"electrons_per_atom": 2.8, "centre_eV": -2.28, "lower_mark_eV": -5.7, "upper_mark_eV": -0.4}, "Te 5s": {"electrons_per_atom": 1.8, "centre_eV": -11.41, "lower_mark_eV": -12.3, "upper_mark_eV": -9.1}, "Te 5p": {"electrons_per_atom": 4.4, "centre_eV": -3.03, "lower_mark_eV": -5.0, "upper_mark_eV": -1.1}}, "states_at_the_fermi_level_per_eV_per_atom": 0.39, "mean_states_per_eV_per_atom_in_ranges_from_the_fermi_level": {"−1.5 to 0 eV": 0.5, "−0.3 to 0 eV": 0.37, "0 to 0.3 eV": 0.66, "0 to 1.5 eV": 1.1}, "shares_at_the_fermi_level_percent": {"Ti 3d": 74, "Te 5p": 18, "In 5p": 3, "In 5s": 1, "Te 5s": 1, "the rest": 4}, "states_at_the_fermi_level_per_eV_per_atom_of_its_element": {"In 5s": 0.031, "In 5p": 0.1, "Ti 3d": 0.96, "Te 5s": 0.005, "Te 5p": 0.12}}, "structure": {"cell": {"a": 12.128, "b": 3.822, "c": 12.315, "beta": 107.71}, "sites": [["In", "2e", 0.1148, 0.25, 0.3815], ["Ti", "2e", 0.1485, 0.25, 0.0382], ["Ti", "2e", 0.5185, 0.25, 0.6447], ["Ti", "2e", 0.705, 0.25, 0.2719], ["Te", "2e", 0.1275, 0.25, 0.6418], ["Te", "2e", 0.3236, 0.25, 0.2479], ["Te", "2e", 0.4547, 0.25, 0.8387], ["Te", "2e", 0.642, 0.25, 0.474], ["Te", "2e", 0.7572, 0.25, 0.0618], ["Te", "2e", 0.9505, 0.25, 0.8557]], "relaxed_in": "r²SCAN+rVV10", "starting_structure": "a calculated one from the Alexandria database"}, "ground_state": {"method": "r²SCAN+rVV10", "program": "our DFT code", "energy_above_hull_meV_per_atom": 88, "magnetic_order": "antiferromagnetic", "kind_of_order_is_decided_in_this_method": false}, "notes_on_the_results": {"notes": ["Part of In 5p lies far down, among the s bands, which pull its lower mark down to −11.8 eV, and can pull its centre too, which comes out at −5.16 eV, so neither is given as a value.", "Within 1.5 eV of the Fermi level the density of states, per eV and atom and averaged over about 0.1 eV, is highest (1.60) at +1.05 eV. Within 1.5 eV of the Fermi level it is lowest (0.25) at −0.40 eV.", "The remaining notes are on the crystal's structure and ground state.", "The magnetic order is undecided, since the lowest states are too close to rank with confidence. DFT often gives a metal weak moments that the real one lacks, so this one's may not be real."]}, "run_times": {"this_property": ["Our DFT code, r²SCAN+rVV10 single point with density of states (40 atoms, 81 k-points, 306-point k-mesh for the density of states, spin-polarised): 31 min on 16 vCPUs (Intel Xeon)."]}}